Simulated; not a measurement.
{"title": "Selective deposition: a molecule's loss from a full layer of MeSO₃H [methanesulfonic acid] on amorphous Si₃N₄ with 4.3 NH₂ and 4.3 NH per nm², by H₂ [hydrogen]", "notation": "A star marks what is bound to the surface. Where an atom or a bond is called the face's, it may be the layer's.", "scope": "Only a few sorts of loss were searched, and “the by-product” is whatever leaves the layer. No other isomer of what leaves was searched.", "series": [{"series": "Selective deposition: a molecule's loss from a layer of MeSO₃H [methanesulfonic acid] on each surface, by H₂ [hydrogen]", "what_changes": "the surface"}, {"series": "Selective deposition: a molecule's loss from a layer of each inhibitor on amorphous Si₃N₄ with 4.3 NH₂ and 4.3 NH per nm², by H₂ [hydrogen]", "what_changes": "the inhibitor"}, {"series": "Selective deposition: a molecule's loss from a layer of MeSO₃H [methanesulfonic acid] on amorphous Si₃N₄ with 4.3 NH₂ and 4.3 NH per nm², by each co-reactant", "what_changes": "the co-reactant"}], "method": {"slab": "The slab was cut from a glass that learned NEP potentials quenched from the melt, and that r²SCAN+rVV10 relaxed to zero stress. Its lower part is held, and the cut bonds there are capped with H. The learned PET-MAD-S 1.6 annealed both the glass and the slab's top, and r²SCAN+rVV10 then chose among several forms. It carries a layer of CH₃SO₃ from MeSO₃H, held by O–Si bonds, in place of some of the face's NH₂ (MeSO₃H + NH₂* → CH₃SO₃* + NH₃), with 4 in the cell, or 3.4 per nm². Learned potentials proposed that packing, and it's full by our own criterion. For each sort of loss up to three molecules were tried, from the half that the potential finds better held (or the nearest pairs, for a disulfide), and the easiest is given. A weaker one may go sooner, and the last ones later. For this record DFT relaxed all but the 39 held atoms of the slab's 125 (Si₃₁C₄H₃₂N₄₂S₄O₁₂), in a periodic cell of 10.73 by 10.87 Å at 87° (1.16 nm²) that is 27.5 Å high.", "dft": "Plane-wave PAW DFT, with a cutoff of 540 eV (around which the plane waves fade out), the Γ point alone, Gaussian smearing of 0.01 eV and a dipole correction. Each gas is one molecule in a box, at the same cutoff. Structures were converged on r²SCAN+rVV10's own forces, to 0.03 eV/Å unless a doubt says otherwise, by our optimiser, in which a learned potential only chooses the next point. Each energy is then a single point with a search for lower electronic states, magnetic ones included. The values in HSE06-D3(BJ), optB88-vdW, rev-vdW-DF2 and ωB97M-V are such single points on r²SCAN+rVV10's structures, and not those methods' own minima or saddles.", "search_for_poses": "The bound state is the lowest unreacted one that the searches for reactions met, so only places near the reacting sites were tried.", "search_for_reactions": "The sorts of reaction were chosen by rule, from the molecule's groups and the face's sites. Each was searched with the potential PET-MAD (PET-MAD-S 1.6, learned from r²SCAN without spin), with D3(BJ) added, from many docked starts at a few sites of each kind, by climbing from half-made bonds and by driving them. DFT followed the likeliest paths of the likeliest sorts, going by their tops and by how firmly their products are held. A product is its own path's, and a lower one may lie at another site. A saddle has a negative curvature in DFT, and was followed down on both sides. No barrier was searched for between the gas, the bound state and a path's own start. A lower path, or another reaction altogether, may exist.", "warnings": "The optimiser's points go through the program's interface for dynamics, which can warn of a trajectory's energy whenever the search jumps to an unrelated structure. A real change of electronic state at a given structure shows against its single point, and is then listed as a doubt.", "states": "All of these are r²SCAN+rVV10's, unless a key names another method. An atom's number is its place in the cell, and a bonded neighbour is any atom within about 1.3 times the sum of the covalent radii, which at a saddle can be a mere contact. Energies count from the surface before the step, with any arriving gas far away. An imaginary wavenumber is from DFT's curvature along a direction that the optimiser's model gave, so its size is a lower limit. A slab's gap and edges are those of the whole thin slab at its k-points, surface states and underside included, so they aren't the material's own. Where a molecule has no bound empty level, its LUMO is a state of its box. The dipole is the whole cell's, and is positive where its positive end is on top. Lists of vibrations hold the other atoms still, and so can give a smaller imaginary one. Positions are those of the molecule and the atoms that hold it, with the vacuum along +z."}, "known_errors": ["This method's transition states missed our check against measurements: r²SCAN+rVV10 put 18 of 19, mostly of small molecules on silicon and metals, lower against the gas than experiments do, and was off by 0.38 eV on average (76% of their mean size, or 3.7 decades in a rate at 250 °C), and rev-vdW-DF2 by 0.30 eV (59%). A second check judged r²SCAN+rVV10's mean errors by pass marks that we fixed beforehand. Its measurements are mostly of small molecules, and its desorptions mostly of weakly bound ones, near 200 K. The 55 free-energy barriers to desorption from metals were 22% off, mostly too high, which passes, but is no better than guessing one value for all (rev-vdW-DF2 was 30% off, mostly too low, and misses). Without Au and Ag r²SCAN+rVV10's error is 32%, which would miss. The 31 on bare oxides and graphite were 18% off, which passes (rev-vdW-DF2 was 29% off, and misses). The 20 prefactors of desorption were 1.5 decades off, mostly too high, which only just passes, but is no better than guessing one value for all. The 16 free-energy barriers to a first reaction on metals were 26% off, mostly too low, which misses (rev-vdW-DF2 was 26% off, mostly too low, and misses). The 14 free-energy barriers to a layer's decomposition on metals were 51% off, mostly too high, which misses, and is no better than guessing one value for all (rev-vdW-DF2 was 50% off, and misses). The worst was four times too high, in a perfect layer that left its fragments no free site, and 3 more layers gave no value. The 10 chances that a precursor reacts at a collision were 4.2 decades off, too high in 8, which misses, and is no better than guessing one value for all (rev-vdW-DF2 was 4.0 decades off, too high in 8, and misses). About half of those references are our estimates from the dose that saturates a face, whereas the calculation is for its best site. The 12 chances that H₂ or CH₄ reacts at a collision with a metal were 1.6 decades off, too high in 12, which passes (rev-vdW-DF2 was 1.0 decades off, too high in 10, and passes). The 43 full layers' densities were 27% off, which misses. On metals the outcome was right for 42 of 43 molecules that react on heating, and 18 of 27 that leave whole, which misses. Another 5 of its slowest cases hadn't ended. No rate was checked for a precursor of Mo, Ru or Hf, on a native oxide, or for any precursor on a layer.", "Outside the rates, energies are electronic ones, extrapolated to no smearing, with no zero-point, thermal or entropy terms and no spin–orbit coupling. They hold for this slab and coverage, and the slab's size wasn't varied for this case.", "The layer is one small, perfect patch, and its neighbours' rearranging adds noise to every energy. A molecule beside a gap, a step or an earlier loss may go much sooner. One that has made further bonds to the face or to its neighbours, which this layer leaves out, may go much later.", "These are calculated steps on ideal slabs, and no forecast of whether or where a film grows, even where the methods agree. A rule that we built on such steps called 22 of 50 published cases of selective deposition rightly (44%), where always saying “no selectivity” gets 25.", "The Si₃N₄ slab isn't in its lowest form. The values here count from the slab as it was prepared, unless they say otherwise."], "doubts": ["This is one patch of 1.2 nm² of one glass, whose sites differ from each other and from other patches'. Its top has tetrahedra that share an edge, which may be unusually reactive.", "Some of these results are doubtful; see the notes after them."], "binding": {"value": {"quantity": "adsorption energy, which is negative where it binds. With its sign turned it's the barrier to desorption, if none lies in the way of adsorption", "eV": {"r²SCAN+rVV10": -0.05, "HSE06-D3(BJ)": -0.08, "optB88-vdW": -0.09, "rev-vdW-DF2": -0.07, "ωB97M-V": -0.07}, "agreement": "The slab's 5 methods with dispersion agree on the sign, and span 0.04 eV, about a value near zero."}, "held_by": "no bond or hydrogen bond, going by distances", "shortest_distances_Å": {"its H to the face's O": 2.65}, "states": {"the surface alone": {"bonded_neighbours_Å": {"O97": "S95 1.43", "O113": "S111 1.44"}, "bader_charges_e": {"O97": -1.39, "O113": -1.39}, "gap_eV": {"r²SCAN+rVV10": 4.03, "HSE06-D3(BJ)": 4.95}, "band_edges_from_the_vacuum_eV": {"r²SCAN+rVV10": {"highest_filled": -5.67, "lowest_empty": -1.65}, "HSE06-D3(BJ)": {"highest_filled": -6.32, "lowest_empty": -1.38}}, "dipole_e_Å": -0.26}, "the free molecule": {"bonded_neighbours_Å": {"H126": "H127 0.74", "H127": "H126 0.74"}, "bader_charges_e": {"H126": 0.0, "H127": 0.0}, "homo_lumo_gap_eV": {"r²SCAN+rVV10": 10.91, "HSE06-D3(BJ)": 11.49}}, "the bound molecule": {"bonded_neighbours_Å": {"O97": "S95 1.43", "O113": "S111 1.44", "H126": "H127 0.74", "H127": "H126 0.74"}, "bader_charges_e": {"O97": -1.39, "O113": -1.39, "H126": -0.01, "H127": 0.01, "sum over the atoms from the gas": 0.0}, "gap_eV": {"r²SCAN+rVV10": 4.03, "HSE06-D3(BJ)": 4.95}, "dipole_e_Å": -0.26}}, "vibrations": {"method": "r²SCAN+rVV10, harmonic, with imaginary wavenumbers written as negative", "moving_atoms": "H2", "zero_point_energy_less_the_reactants_eV": 0.05, "wavenumbers_per_cm": [4390, 313, 227, 125, 115, 83]}, "positions_Å": "S95 2.53 5.37 14.85; O97 2.26 6.69 15.32; S111 -3.34 7.33 15.42; O113 -2.38 6.26 15.49; H126 0.30 6.94 17.30; H127 -0.38 6.66 17.19"}, "reactions": [{"sort": "the group's replacement by the co-reactant", "equation": "CH₃O₃S* + H₂ → MeSO₃H + H*", "reacting_bonds": {"where_the_path's_search_began": "at a Si atom bonded to three N and one O, for the first molecule that was tried", "bonds_to_form": ["H127–O113", "H126–Si64"], "bonds_to_break": ["H126–H127", "O112–Si64"]}, "outcome": "One saddle was found on the path.", "values": [{"quantity": "barrier, from the bound molecule to the highest saddle", "eV": {"r²SCAN+rVV10": 2.11, "HSE06-D3(BJ)": 2.09, "optB88-vdW": 2.24, "rev-vdW-DF2": 2.11, "ωB97M-V": 2.3}, "agreement": "The slab's 5 methods with dispersion span 0.21 eV, or 10% of r²SCAN+rVV10's value."}, {"quantity": "energy of the highest saddle, from the reactants apart", "eV": {"r²SCAN+rVV10": 2.05, "HSE06-D3(BJ)": 2.01, "optB88-vdW": 2.14, "rev-vdW-DF2": 2.04, "ωB97M-V": 2.23}, "agreement": "The slab's 5 methods with dispersion agree on the sign, and span 0.22 eV, or 11% of r²SCAN+rVV10's value."}, {"quantity": "reaction energy with all the products on the surface, from the reactants apart", "eV": {"r²SCAN+rVV10": 0.97, "HSE06-D3(BJ)": 0.87, "optB88-vdW": 0.95, "rev-vdW-DF2": 0.89, "ωB97M-V": 0.97}, "agreement": "The slab's 5 methods with dispersion agree on the sign, and span 0.10 eV, or 10% of r²SCAN+rVV10's value."}, {"quantity": "reaction energy with the by-product in the gas, from the reactants apart", "eV": {"r²SCAN+rVV10": 1.62, "HSE06-D3(BJ)": 1.61, "optB88-vdW": 1.71, "rev-vdW-DF2": 1.49, "ωB97M-V": 1.69}, "agreement": "The slab's 5 methods with dispersion agree on the sign, and span 0.22 eV, or 14% of r²SCAN+rVV10's value."}, {"quantity": "desorption energy of the by-product, which includes the surface's relaxation afterwards, with no barrier searched for", "eV": {"r²SCAN+rVV10": 0.66, "HSE06-D3(BJ)": 0.75, "optB88-vdW": 0.76, "rev-vdW-DF2": 0.6, "ωB97M-V": 0.71}, "agreement": "The slab's 5 methods with dispersion agree on the sign, and span 0.16 eV, or 24% of r²SCAN+rVV10's value."}], "states": [{"state": "the path's start", "is": "a minimum", "energy_eV": 0.11, "lengths_Å": {"H127–O113": 2.51, "H126–Si64": 4.04, "H126–H127": 0.75, "O112–Si64": 1.68}}, {"state": "the saddle", "is": "a saddle", "energy_eV": 2.05, "lengths_Å": {"H127–O113": 1.24, "H126–Si64": 1.67, "H126–H127": 0.95, "O112–Si64": 1.91}, "angles_deg": {"H126–H127–O113": 163, "H127–H126–Si64": 117, "O112–Si64–H126": 80}, "imaginary_wavenumber_per_cm": 667, "bonded_neighbours_Å": {"Si64": "H126 1.67, N65 1.68, N43 1.75, N55 1.75, O112 1.91", "O112": "S111 1.52, Si64 1.91", "O113": "H127 1.24, S111 1.50", "H126": "H127 0.95, Si64 1.67", "H127": "H126 0.95, O113 1.24"}, "bader_charges_e": {"Si64": 3.18, "O112": -1.47, "O113": -1.31, "H126": -0.54, "H127": 0.45}, "gap_eV": {"r²SCAN+rVV10": 3.92, "HSE06-D3(BJ)": 4.83}, "dipole_e_Å": 0.06}, {"state": "the path's end", "is": "a minimum", "energy_eV": 0.97, "lengths_Å": {"H127–O113": 0.97, "H126–Si64": 1.48, "H126–H127": 4.34, "O112–Si64": 3.98}, "bonded_neighbours_Å": {"Si64": "H126 1.48, N65 1.69, N43 1.71, N55 1.72", "O112": "S111 1.43", "O113": "H127 0.97, S111 1.60", "H126": "Si64 1.48", "H127": "O113 0.97"}, "bader_charges_e": {"Si64": 3.13, "O112": -1.39, "O113": -1.24, "H126": -0.7, "H127": 0.62}, "gap_eV": {"r²SCAN+rVV10": 3.94, "HSE06-D3(BJ)": 4.86}, "dipole_e_Å": -0.3}, {"state": "the surface after the step", "is": "a minimum", "lengths_Å": {"H126–Si64": 1.48}, "bonded_neighbours_Å": {"Si64": "H126 1.48, N65 1.69, N43 1.71, N55 1.72", "H126": "Si64 1.48"}, "bader_charges_e": {"Si64": 3.14, "H126": -0.71}, "gap_eV": {"r²SCAN+rVV10": 3.93, "HSE06-D3(BJ)": 4.85}, "band_edges_from_the_vacuum_eV": {"r²SCAN+rVV10": {"highest_filled": -5.45, "lowest_empty": -1.51}, "HSE06-D3(BJ)": {"highest_filled": -6.09, "lowest_empty": -1.24}}, "dipole_e_Å": -0.15}, {"state": "the leaving gas", "is": "a molecule of CH₄SO₃", "lengths_Å": {"H127–O113": 0.97}, "bonded_neighbours_Å": {"O112": "S111 1.43", "O113": "H127 0.97, S111 1.61", "H127": "O113 0.97"}, "bader_charges_e": {"O112": -1.38, "O113": -1.24, "H127": 0.62}, "homo_lumo_gap_eV": {"r²SCAN+rVV10": 7.47, "HSE06-D3(BJ)": 8.05}}], "vibrations_at_its_top": {"method": "r²SCAN+rVV10, harmonic, with imaginary wavenumbers written as negative", "moving_atoms": "CH6NO3SSi", "zero_point_energy_less_the_reactants_eV": 0.14, "wavenumbers_per_cm": [3170, 3152, 3048, 3029, 2056, 1627, 1445, 1430, 1358, 1346, 1319, 1164, 1106, 1092, 1039, 1002, 972, 963, 919, 895, 769, 676, 642, 575, 534, 504, 483, 451, 386, 352, 326, 249, 220, 159, 155, 108, 85, 57, -667]}, "positions_Å": {"the saddle": "N43 6.87 7.67 11.21; N55 9.01 8.75 12.05; Si64 7.90 7.52 12.61; N65 8.79 6.09 12.57; C110 5.08 7.74 15.61; S111 6.36 6.63 15.16; O112 6.49 6.76 13.65; O113 7.62 7.19 15.75; O114 6.09 5.30 15.59; H115 5.39 8.75 15.35; H116 4.94 7.63 16.69; H117 4.18 7.45 15.07; H126 8.05 8.41 14.02; H127 8.00 7.93 14.84", "the surface after the step": "N43 6.99 7.62 11.11; N55 8.98 8.84 12.33; Si64 7.91 7.51 12.55; N65 8.72 6.04 12.53; H126 7.08 7.60 13.77"}}], "rates": {"about": "Rates are by transition-state theory, from each named method's energies on r²SCAN+rVV10's structures, with a value for each temperature. The spread is the range of the methods' logarithms. rev-vdW-DF2 and optB88-vdW are close kin, so their agreement shows little. Gases are ideal, with their translation, rigid rotation, symmetry number and spin. Calculated vibrations are r²SCAN+rVV10's harmonic ones, of the whole molecule and of the surface's light atoms that it engages. A small imaginary one counts as real, and any under 50 cm⁻¹ is raised to that. Every site is taken to cover 0.2 nm², to match the calculated one, to ignore its neighbours and to trap each molecule that strikes it while it's empty. Desorption follows from that by detailed balance. “At once” marks a constant over kT/h, about 10¹³ s⁻¹, where this theory fails and no spread is given. A reaction's rate is how fast an unreacted site is converted for good, if that were its only reaction. A layer's group that leaves as a molecule counts as lost only once it's in the gas. The rate includes the wait for a molecule, so it can't exceed the collisions, and methods that all reach that limit may still differ on the barrier. Tunnelling, other conformers and a weakly bound molecule's free gliding are left out, so the spread isn't the whole error. These are single steps on an ideal face, and not rates of growth.", "celsius": [150, 250, 350, 450], "gas_pressure_Pa": 10, "log10_collisions_with_a_site_per_second": [5.3, 5.2, 5.2, 5.1], "the_whole_molecule": {"vibrations": "calculated", "entropy_of_adsorption_J_per_mol_K_at_250_C_and_1_bar": -69, "desorption": {"log10_prefactor_per_second_at_250_C": 12.6, "arrhenius_activation_energy_eV_at_250_C": {"optB88-vdW": 0.0}, "log10_rate_constant_per_second": {"r²SCAN+rVV10": ["at once", 13.0, 12.9, 12.8], "rev-vdW-DF2": [12.9, 12.8, 12.8, 12.7], "optB88-vdW": [12.6, 12.6, 12.6, 12.5], "HSE06-D3(BJ)": [12.8, 12.8, 12.7, 12.7], "ωB97M-V": [12.8, 12.8, 12.8, 12.7], "spread": [null, 0.4, 0.3, 0.3]}}, "log10_share_of_sites_taken_if_it_did_not_react": {"r²SCAN+rVV10": [-7.8, -7.8, -7.7, -7.7], "rev-vdW-DF2": [-7.6, -7.6, -7.6, -7.6], "optB88-vdW": [-7.3, -7.4, -7.4, -7.4], "HSE06-D3(BJ)": [-7.5, -7.5, -7.5, -7.5], "ωB97M-V": [-7.6, -7.6, -7.6, -7.6], "spread": [0.5, 0.4, 0.3, 0.3]}}, "reactions": [{"equation": "CH₃O₃S* + H₂ → MeSO₃H + H*", "vibrations": "calculated", "over_its_transition_state_from_the_bound_molecule": {"log10_prefactor_per_second_at_250_C": 9.6, "arrhenius_activation_energy_eV_at_250_C": {"r²SCAN+rVV10": 2.09, "rev-vdW-DF2": 2.1, "optB88-vdW": 2.22, "HSE06-D3(BJ)": 2.07, "ωB97M-V": 2.28}, "log10_rate_constant_per_second": {"r²SCAN+rVV10": [-15.3, -10.6, -7.3, -5.0], "rev-vdW-DF2": [-15.4, -10.6, -7.4, -5.0], "optB88-vdW": [-16.9, -11.8, -8.4, -5.9], "HSE06-D3(BJ)": [-15.1, -10.4, -7.2, -4.9], "ωB97M-V": [-17.6, -12.4, -8.9, -6.3], "spread": [2.5, 2.0, 1.7, 1.4]}}, "log10_reverse_rate_constant_per_second": {"r²SCAN+rVV10": [-0.8, 1.4, 2.9, 4.0], "rev-vdW-DF2": [-1.6, 0.8, 2.4, 3.5], "optB88-vdW": [-2.1, 0.4, 2.1, 3.3], "HSE06-D3(BJ)": [-1.5, 0.9, 2.4, 3.6], "ωB97M-V": [-2.8, -0.2, 1.6, 2.8], "spread": [2.0, 1.6, 1.3, 1.2]}, "desorption_of_its_by_product": {"log10_prefactor_per_second_at_250_C": 16.1, "arrhenius_activation_energy_eV_at_250_C": {"r²SCAN+rVV10": 0.55, "rev-vdW-DF2": 0.49, "optB88-vdW": 0.65, "HSE06-D3(BJ)": 0.63, "ωB97M-V": 0.6}, "log10_rate_constant_per_second": {"r²SCAN+rVV10": [9.6, 10.8, 11.7, 12.2], "rev-vdW-DF2": [10.2, 11.3, 12.1, 12.6], "optB88-vdW": [8.3, 9.8, 10.8, 11.5], "HSE06-D3(BJ)": [8.5, 10.0, 10.9, 11.6], "ωB97M-V": [8.9, 10.3, 11.2, 11.8], "spread": [1.9, 1.5, 1.3, 1.1]}}, "log10_chance_that_a_colliding_molecule_reacts_before_it_leaves": {"r²SCAN+rVV10": [-28.4, -23.5, -20.2, -17.8], "rev-vdW-DF2": [-28.3, -23.4, -20.1, -17.8], "optB88-vdW": [-29.4, -24.4, -20.9, -18.5], "HSE06-D3(BJ)": [-27.9, -23.1, -19.9, -17.5], "ωB97M-V": [-30.4, -25.2, -21.6, -19.0], "spread": [2.5, 2.1, 1.7, 1.5]}, "log10_rate_per_site_per_second": {"r²SCAN+rVV10": [-23.1, -18.3, -15.1, -12.7], "rev-vdW-DF2": [-23.0, -18.2, -15.0, -12.6], "optB88-vdW": [-24.2, -19.2, -15.8, -13.3], "HSE06-D3(BJ)": [-22.6, -17.9, -14.7, -12.4], "ωB97M-V": [-25.2, -20.0, -16.5, -13.9], "spread": [2.6, 2.1, 1.8, 1.5]}}]}, "notes_on_the_results": {"doubts": ["The layer is crowded, in that its weakest molecule gains 0.3 eV less than a lone one in r²SCAN+rVV10. Any one molecule's loss can relieve that, so a fast loss may only thin the layer."]}, "run_times": ["r²SCAN+rVV10 relaxation, with the learned potential PET-MAD choosing the steps, 5 runs (118 to 127 atoms): 54 to 81 s each on 16 vCPUs (AMD EPYC, Intel Xeon).", "r²SCAN+rVV10 single point, with a search for lower electronic states, 8 runs (118 to 127 atoms): 42 to 93 s each on 16 vCPUs (AMD EPYC, Intel Xeon).", "r²SCAN+rVV10 relaxation of a molecule in the DFT code, with the learned potential PET-MAD choosing the steps, 2 runs (2 to 9 atoms): 13 to 42 s each on 8 vCPUs (AMD EPYC, Intel Xeon).", "r²SCAN+rVV10 single point of a molecule in the DFT code, with a search for lower electronic states, 2 runs (2 to 9 atoms): 18 to 92 s each on 8 vCPUs (AMD EPYC, Intel Xeon).", "search for the step's paths with the learned potential PET-MAD and D3(BJ) (127 atoms): 4,778 s on 32 vCPUs (AMD EPYC).", "r²SCAN+rVV10 search for saddles and their ends in the DFT code, with the learned potential PET-MAD choosing the steps (127 atoms): 350 s on 16 vCPUs (AMD EPYC).", "anneals by molecular dynamics, and relaxations with a learned potential, and not DFT (118 atoms): 54 s on one shared H100.", "rev-vdW-DF2 single point of a molecule in the DFT code, with a search for lower electronic states, 2 runs (2 to 9 atoms): 10 to 48 s each on 8 vCPUs (AMD EPYC, Intel Xeon).", "optB88-vdW single point of a molecule in the DFT code, with a search for lower electronic states, 2 runs (2 to 9 atoms): 10 to 25 s each on 8 vCPUs (AMD EPYC, Intel Xeon).", "HSE06-D3(BJ) single point of a molecule in the DFT code, with a search for lower electronic states, 2 runs (2 to 9 atoms): 9 to 55 s each on 8 vCPUs (AMD EPYC, Intel Xeon).", "ωB97M-V single point of a molecule in the DFT code, with a search for lower electronic states, 2 runs (2 to 9 atoms): 25 to 77 s each on 8 vCPUs (AMD EPYC, Intel Xeon).", "rev-vdW-DF2 single point, with a search for lower electronic states (125 atoms): 53 s on 16 vCPUs (AMD EPYC).", "optB88-vdW single point, with a search for lower electronic states (125 atoms): 36 s on 16 vCPUs (AMD EPYC).", "HSE06-D3(BJ) single point, with a search for lower electronic states (125 atoms): 12 s on one H200.", "ωB97M-V single point, with a search for lower electronic states (125 atoms): 26 s on one H200.", "rev-vdW-DF2 single points on 4 structures in the DFT code, with a search for lower electronic states (127 atoms): 168 s on 16 vCPUs (AMD EPYC).", "optB88-vdW single points on 4 structures in the DFT code, with a search for lower electronic states (127 atoms): 133 s on 16 vCPUs (AMD EPYC).", "HSE06-D3(BJ) single points on 4 structures in the DFT code, with a search for lower electronic states (127 atoms): 46 s on one H200.", "ωB97M-V single points on 4 structures in the DFT code, with a search for lower electronic states (127 atoms): 87 s on one H200.", "r²SCAN+rVV10 force constants by finite differences in the DFT code, 6 runs (118 to 127 atoms): 87 to 844 s each on 16 vCPUs (AMD EPYC, Intel Xeon).", "r²SCAN+rVV10 force constants by finite differences in the DFT code, 2 runs (2 to 9 atoms): 25 to 278 s each on 8 vCPUs (AMD EPYC, Intel Xeon)."]}